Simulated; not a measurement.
{"formula": "MgCO3", "space_group": "R-3c", "property": "relaxed structure and ground state", "method": {"name": "PBE+D3", "program": "dft", "in_general": "The crystal is relaxed with density functional theory in a plane-wave PAW code, using PBE+D3, with spin. That is PBE, a GGA functional, with the D3(BJ) correction for dispersion forces. DFT starts from a learned potential's guess (PET-MAD or PET-OMat) where that lies near the starting structure, and from the starting structure too where the guess goes far. A few collinear magnetic orders are tried wherever a moment survives, and the relaxation keeps the starting symmetry unless such an order lowers it. All this is at 0 K, for perfectly ordered crystals, without zero-point energy, spin–orbit coupling or a Hubbard U."}, "structure": {"cell": {"a": 4.662, "c": 15.022}, "sites": [["Mg", "6b", 0, 0, 0], ["C", "6a", 0, 0, 0.25], ["O", "18e", 0.2771, 0, 0.25]], "relaxed_in": "PBE+D3", "starting_structure": "a measured one from the Crystallography Open Database", "before_relaxation": {"space_group": "R-3c", "cell": {"a": 4.635, "c": 15.019}, "sites": [["Mg", "6b", 0, 0, 0], ["C", "6a", 0, 0, 0.25], ["O", "18e", 0.2778, 0, 0.25]]}}, "values": {"volume_Å3_per_atom": 9.43, "density_g_per_cm3": 2.97, "formation_energy_eV_per_atom": -2.09, "band_gap_eV": 5.06, "least_direct_gap_eV": 5.68, "magnetic_order": "none"}, "measured": ["Measured at 297 K: a = 4.635 Å and c = 15.019 Å (Markgraf and Reeder, American Mineralogist 70, 590, 1985; COD 9000971). The relaxed volume is 1.2% larger. In the measured cell, the relaxed fractional coordinates put every atom within 0.01 Å of its measured place."], "notes_on_the_results": {"notes": ["Relaxed MgCO₃: space group R-3c, 10 atoms in the primitive cell, 9.43 Å³ per atom, 2.97 g/cm³", "Neighbours: Mg has 6 O at 2.11 Å [MgO₆ octahedron]. C has 3 O at 1.29 Å. O has 1 C at 1.29 Å and 2 Mg at 2.11 Å. The shortest Mg–Mg distance is 3.68 Å.", "Formation energy: −2.090 eV per atom, from hcp Mg (space group P6_3/mmc), graphite (space group P6_3/mmc) and O₂ molecules.", "Magnetism: no moments survive from a start with parallel spins.", "Band gap (PBE+D3): 5.06 eV, indirect, from a point near k = (0.31, 0.31, 0) to a point near k = (0, 0, 1.04). The least direct gap is 5.68 eV, at a point near k = (0.02, 0.02, 0.67). Here k is in the reciprocal axes of the conventional cell."]}, "run_times": {"this_calculation": ["PBE+D3 single point, 2 runs (10 atoms): 3 s (100 k-points, spin-polarised) and 4 s (448 k-points) on 4 vCPUs (Intel Xeon).", "PBE+D3 relaxation (10 atoms, 100 k-points, 5 steps): 6 s on 4 vCPUs (Intel Xeon).", "PBE+D3 single point with band energies, 3 runs (10 atoms, 108 k-points): from 1 s (bands at 11 k-points) to 3 s (bands at 92 k-points) on 4 vCPUs (Intel Xeon), summing to 6 s.", "s-dftd3, D3 dispersion energies at several volumes (10 atoms): 1 s on 4 vCPUs (AMD EPYC).", "Together these used 80 vCPU-seconds."]}}